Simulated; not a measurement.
{"material": "amorphous Sb₅₃Ge₁₄Se₃₃", "family": "selector and phase-change alloys", "design": {"base": "Sb", "second": "Se", "second_percent": 33, "third": "Ge", "third_percent": 14, "fourth": null, "fourth_percent": 0}, "nominal_atomic_percent": {"Ge": 14.0, "Sb": 53.0, "Se": 33.0}, "method": "A learned potential (a NEP) cooled 6 melts of about 100 atoms (starting temperature 1200 K) at 0.7 K/ps, under 0.3 GPa, and another, PET-MAD, annealed them. r²SCAN+rVV10 then relaxed each glass's atoms and volume at 0 K. The melts were cooled under a load, which was chosen to bring six trial glasses near their measured densities. So fast a quench leaves more disorder than a real glass has, and the composition may really crystallise or unmix. The cells were relaxed in r²SCAN+rVV10 at one k-point, without spin, first by VASP and then more tightly by our DFT code, which moved a cell's atoms by up to 0.12 Å. The density, the neighbours, the spectrum and HSE06's levels are our DFT code's, of the cells as it left them. The moduli, the formation energy and any dielectric constant are VASP's, of the cells as VASP had left them. A cell counts as relaxed if no force is over 0.15 eV/Å. A learned potential proposes how the ions follow a strain or a field, and directions in which it slides are pinned. That can leave one cell's modulus a fifth too high. The moduli are Voigt's averages, an upper bound. Neighbours are counted within 0.4 Å of the sum of their covalent radii but not across four-membered rings, and their means are over the atoms. The mean bond length averages each kind of bond's median. The formation energy is from the elements' crystals and molecules, whose runs had their own cutoff and k-meshes, with no correction. The electrons' responses are plain r²SCAN's. The spectrum is our DFT code's, of independent electrons on a 2×2×2 mesh, with the empty bands raised by HSE06's shift. Tauc's line is fitted where α is 100,000 to 400,000 per cm. The index is at 1550 nm, from that spectrum alone. The index leaves out the defects' absorption, below the Tauc gap or under 0.25 eV in r²SCAN. A nearly gapless cell's index can be a fifth from the others'. In plain r²SCAN the mean gap of the cells is 0.41 eV at Γ, but 0.20 eV on the spectrum's mesh, so a gap at Γ can overstate a cell's band gap.", "check_against_measurements": {"summary": "Against measurements on chalcogenide films and glasses, this method's mean error, and its root-mean-square error in a change, were: density 3% low and 4% (32 cases, and 1 with no value); Young's modulus 14% low and 20% (32 cases); index 7% high and 11% (18 cases); dielectric constant κ 4% high and 24% (8 cases, and 2 with no value); Tauc gap 22% low and 29% (27 cases). Over amorphous materials of all sorts, they were 1% high and 2% for 50 bond lengths, and 1% high and 13% for 53 coordination numbers. Between like materials the Tauc gap did no better than predicting no change. There were too few cases to judge dielectric constant κ. No formation energy or thermal conductivity was compared. The check didn't have our DFT code's relaxation, spectra and levels, so the errors with those are untested.", "properties": {"density": {"bar": "met", "least_change_taken_as_resolved": "10%"}, "Young's modulus": {"bar": "missed, with an error in a change of 20%, against a bar of 13% and 44% for predicting no change", "least_change_taken_as_resolved": "22%"}, "refractive index": {"bar": "missed, with an error in a change of 11%, against a bar of 3.5% and 22% for predicting no change", "least_change_taken_as_resolved": "13%"}, "mean bond length": {"bar": "missed, with an error in a change of 2.7% among films, against a bar of 2% and 22% for predicting no change", "least_change_taken_as_resolved": "4%"}, "mean coordination number": {"bar": "missed, with an error in a change of 13% (15% among films), against a bar of 10% and 69% for predicting no change", "least_change_taken_as_resolved": "17%"}}, "failed": {"Tauc gap, between like materials": "an error in a change of 29%, against a bar of 9% and 24% for predicting no change"}}, "density_g_per_cm3": {"mean": 5.543, "standard_error": 0.027, "cells": 6}, "youngs_modulus_gpa": null, "refractive_index": {"mean": 4.707, "standard_error": 0.081, "cells": 6}, "tauc_gap_ev": {"mean": 0.501, "standard_error": 0.05, "cells": 6}, "mean_coordination": {"mean": 2.917, "standard_error": 0.033, "cells": 6}, "mean_bond_length_angstrom": {"mean": 2.7, "standard_error": 0.005, "cells": 6}, "formation_energy_ev_per_atom": {"mean": -0.025, "standard_error": 0.002, "cells": 6}, "reuss_lower_bound_on_youngs_modulus_gpa": null, "neighbours": {"Ge": {"Ge": {"number": 0.262, "median_distance_angstrom": 2.503}, "Sb": {"number": 1.595, "median_distance_angstrom": 2.696}, "Se": {"number": 2.012, "median_distance_angstrom": 2.414}}, "Sb": {"Ge": {"number": 0.421, "median_distance_angstrom": 2.696}, "Sb": {"number": 1.975, "median_distance_angstrom": 2.907}, "Se": {"number": 0.777, "median_distance_angstrom": 2.644}}, "Se": {"Ge": {"number": 0.854, "median_distance_angstrom": 2.414}, "Sb": {"number": 1.247, "median_distance_angstrom": 2.644}}}, "spectrum": {"note": "Near and below the gap it includes the defect states that so fast a quench leaves. There one cell's transition can dominate, and so coarse a mesh can exaggerate it. Points that those lowest transitions dominate are left out.", "photon_energy_ev": [1.0, 1.5, 2.0, 2.5, 3.0, 3.5], "epsilon_2": [8.346, 13.787, 16.303, 17.771, 17.835, 16.097]}, "each_cells_hse06_gap_between_levels_at_gamma_ev": [0.7, 0.723, 0.475, 0.563, 0.488, 0.563], "hse06_shift_of_the_spectrum_ev": 0.233, "each_cells_refractive_index": [4.665, 4.492, 4.886, 4.624, 4.996, 4.591], "notes_on_the_results": {"why_null": "Values of youngs_modulus_gpa and reuss_lower_bound_on_youngs_modulus_gpa that aren't known to be sound are left out.", "remarks": ["Cell 1 gave no response to a field. The electrons didn't reach self-consistency.", "Cell 2 gave no response to a field. As VASP had left it, its Born charges missed their sum rule by over 0.1 e an atom, as a stalled run's can, and it is left out.", "Cell 3 gave no response to a field. As VASP had left it, its gap in r²SCAN is under 0.25 eV, which is too narrow for a finite field.", "Cell 4 gave no response to a field. As VASP had left it, its gap in r²SCAN is under 0.25 eV on the spectrum's finer mesh, which is too narrow for a finite field, and its response is left out.", "HSE06's highest filled and lowest empty levels at Γ may be a defect's.", "HSE06's shift is how much further apart it puts the six levels on each side of the gap, on average, than r²SCAN does.", "Tauc's line is fitted to the cells' mean r²SCAN spectrum of independent electrons, raised by HSE06's shift, where α is 100,000 to 400,000 cm⁻¹.", "The cells that have a spectrum have a mean density of 5.543 g/cm³.", "These cells' mean spectrum absorbs at the index's wavelength (α is about 60,000 cm⁻¹), so that figure is the real part."]}, "run_times": ["melt and quench on a learned NEP in LAMMPS, and an anneal on PET-MAD-S 1.6, 6 runs (98 to 102 atoms): 718 to 823 s each on 4 vCPUs (Intel Xeon).", "r²SCAN+rVV10 relaxation in our DFT code, 6 runs (98 to 102 atoms): 81 to 108 s each on 8 vCPUs (AMD EPYC).", "r²SCAN optical spectrum and HSE06 levels in our DFT code, 6 runs (98 to 102 atoms): 129 to 211 s each on 16 vCPUs (AMD EPYC)."]}